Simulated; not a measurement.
{"formula": "LaScAg2", "space_group": "P4/mmm", "property": "electric field gradients and quadrupole couplings", "method": {"name": "r²SCAN", "program": "dft", "known_error": "In our tests on 74 crystals, 83 quadrupole couplings of various elements lay typically 10% from the measured ones, and within 25% four times in five, though small ones can be far off."}, "notes": ["The gradients are for atoms at rest. Vzz is the tensor's principal value of largest size. A coupling is the size of eQVzz/h, for the isotope's tabulated quadrupole moment Q (Stone, IAEA, INDC(NDS)-0833, 2021)."], "caution": "Some of these results are doubtful; see the notes after them.", "structure": {"cell": {"a": 3.497, "c": 7.619}, "sites": [["La", "1a", 0, 0, 0], ["Sc", "1b", 0, 0, 0.5], ["Ag", "2h", 0.5, 0.5, 0.2967]], "relaxed_in": "r²SCAN", "starting_structure": "a calculated one from the Alexandria database"}, "values": {"sites": {"La": {"Vzz_1e21_V_per_m2": -16.1, "asymmetry": 0.0, "isotope": "139La", "quadrupole_coupling_size_MHz": 80.1, "highest_NQR_line_MHz": 17.2}, "Sc": {"Vzz_1e21_V_per_m2": 1.79, "asymmetry": 0.0, "Vzz_axis": "along c", "isotope": "45Sc", "quadrupole_coupling_size_MHz": 9.5, "highest_NQR_line_MHz": 2.04}, "Ag": {"Vzz_1e21_V_per_m2": -4.86, "asymmetry": 0.0}}}, "ground_state": {"method": "r²SCAN", "program": "dft", "energy_above_hull_meV_per_atom": 19, "magnetic_order": "none"}, "notes_on_the_results": {"notes": ["At La and Ag, a coarser mesh of k-points may change the gradient by up to a quarter, or by 0.04 × 10²¹ V/m² where it is small."]}, "run_times": {"this_property": ["r²SCAN single point with electric field gradients (4 atoms, 10,580 k-points): 18 s on 16 vCPUs (AMD EPYC).", "r²SCAN single point with electric field gradients (4 atoms, 4,332 k-points): 27 s on 4 vCPUs (AMD EPYC).", "Together these used 6.6 vCPU-minutes."]}}